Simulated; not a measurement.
{"formula": "Rb2Se2", "space_group": "P-62m", "property": "large polarons", "method": {"name": "r²SCAN+rVV10, by Fröhlich's model and Feynman's solution of it, from the band masses, the Born charges and the vibrations at Γ, with the response to a field in r²SCAN", "program": "dft", "known_error": "In our tests on six simple semiconductors and halides, the electrons' coupling lay within 20% of the value that follows from measurements in five (listed by Devreese, arXiv:cond-mat/0004497) and was half of it in CuCl (whose measured phonon we took from memory), and holes, edges of d or f bands and compounds of Pb, Bi or Po weren't tested."}, "notes": ["Spin–orbit coupling is left out. Where an edge is made of the levels of Se, other than s levels, it can change that carrier's mass severalfold, and the other values change with the mass.", "Masses are in electron masses, at the polar phonons' energy from each band edge, and α is the Fröhlich coupling. The model leaves out short-range forces, which can trap a carrier whatever its α.", "The remaining notes are on the crystal's structure and ground state.", "A real form can lie above another if it is made at high pressure or temperature. DFT can also misrank two forms, as r²SCAN puts rutile above anatase, and hcp Co above bcc.", "The gap in r²SCAN+rVV10 is typically 20 to 30% too narrow, by our tests."], "caution": "Some of these results are doubtful; see the notes after them.", "structure": {"cell": {"a": 9.272, "c": 6.145}, "sites": [["Rb", "3f", 0.3134, 0, 0], ["Rb", "3g", 0.6479, 0, 0.5], ["Se", "2e", 0, 0, 0.3045], ["Se", "4h", "1/3", "2/3", 0.1969]], "relaxed_in": "r²SCAN+rVV10", "starting_structure": "a calculated one from the Materials Project"}, "values": {"electron_frohlich_coupling": 2.77, "electron_polaron_binding_meV": 44, "electron_polaron_mass_m_e": 0.93, "hole_frohlich_coupling": 5.41, "hole_polaron_binding_meV": 89, "hole_polaron_mass_m_e": null, "mean_longitudinal_polar_phonon_meV": 15}, "ground_state": {"method": "r²SCAN+rVV10", "program": "dft", "energy_above_hull_meV_per_atom": 14, "magnetic_order": "none"}, "notes_on_the_results": {"notes": ["ε∞ is 3.29 and ε₀ is 5.37, and 1/ε∞ − 1/ε₀, as a mean over directions, is 0.118. The longitudinal polar modes that screen most lie between 11 and 17 meV.", "Electrons, at A: the conductivity mass is 0.40, and α uses ⟨√m⟩² = 0.60. Summed over the polar modes, α is 2.77, and with a mean phonon of 15 meV the length √(ħ/2mω) is 20.4 Å. The polaron is bound by 44.1 meV, and its mass is 0.93. With the band's anisotropy, the coupling adds to the polaron's mass, to first order, as α = 4.05 would in a round band. By direction and band, the masses run from about 0.16 to 1.7 or more, so one mass stands for them only roughly.", "Holes, at Γ: the conductivity mass is 2.0, and α uses ⟨√m⟩² = 2.3, over 2 bands. Summed over the polar modes, α is 5.41, and with a mean phonon of 15 meV the length √(ħ/2mω) is 10.5 Å. The polaron is bound by 89.0 meV, and its mass is 13. With the band's anisotropy, the coupling adds to the polaron's mass, to first order, as α = 6.80 would in a round band. The bands' mixing, which is left out, would make the polaron heavier. By direction and band, the masses run from about 0.90 to 6.2 or more, so one mass stands for them only roughly. The polaron's mass counts as no value, since at so strong a coupling it rises steeply with any error in α, and the carrier may trap itself.", "Each band within 0.12 eV of an edge is calculated out to 0.4 Å⁻¹ from it, and interpolated smoothly between the calculated directions. The conductivity mass is from the carriers' mean squared speed in those bands, by Boltzmann's weights. Their kT is set to two fifths of the phonons' energy, so that a parabolic band's current would be carried at that energy.", "For the coupling and the range of masses, a band is taken as a parabola in each direction, which understates α and the polaron's mass where it flattens further out. Where it doesn't reach the phonons' energy, the parabola is fitted where it comes nearest to that, and is rough. In the coupling, a split-off band counts by its Boltzmann factor at 300 K, or is left out if it's over 0.04 eV away and flat in some direction. A polaron's mass is the conductivity mass times the factor that Feynman's whole solution gives for the ellipsoid that best fits its band.", "With so narrow a calculated gap, ε∞ and a light band's mass can be far off, and the polarons' values with them.", "The remaining notes are on the crystal's structure and ground state.", "The crystal lies 14 meV per atom above another structure of this formula, one built by analogy with a form of RbTe, in space group Pbam."]}, "run_times": {"this_property": ["r²SCAN+rVV10 finite-difference Γ-point phonons with their ground state (12 atoms, 80 k-points): 70 s on 16 vCPUs (AMD EPYC).", "r²SCAN DFPT permittivity and Born charges with their ground state (12 atoms, 80 k-points, further k-points of its own for the field's response): 41 s on 16 vCPUs (AMD EPYC).", "r²SCAN+rVV10 single point with band energies, 2 runs (12 atoms, 36 k-points, bands at 42 k-points): 15 s each on 16 vCPUs (AMD EPYC).", "Together these used 38 vCPU-minutes."]}}